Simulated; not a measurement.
{"film": "amorphous In–Zn oxide (In:Zn = 2:1)", "defect": "an oxygen vacancy", "method": "Plane-wave PAW DFT in VASP 6.6.1, with the potentials In_d, Ga_d_GW, Zn, O and H, at 450 eV, in a periodic amorphous cell of about 72 metal atoms, made self-consistent at the one k-point (¼, ¼, ¼). Each run begins with a rough one in PBEsol, which in a charged cell gives a BRMIX warning, as it starts from neutral atoms. Every run is a single point at a structure that r²SCAN relaxed in our DFT code, in a cell that a learned potential had quenched. A defect's structure is a minimum from a search about one site. It needn't be the lowest there, nor its charge the stable one. The cell has one defect for about 100 O, and a uniform background cancels any charge. Its O are matched to the perfect film's by the least movement, which also names any vacant site, and a distance from the defect is from the nearest of that site and its H. r²SCAN and LAK are meta-GGAs, and HSE06 is a screened hybrid. A shift is a core electron's binding energy, as XPS sees it, less its element's mean in the perfect cell. An initial-state shift has no hole, and is that of the depth of r²SCAN's 1s level, for the metals too. A shift with the hole comes from the cost in total energy of taking an electron from one atom's O 1s, In 3d, Ga 2p or Zn 2p shell and out of the cell, while the valence electrons relax, without spin, and the atoms and the other core electrons are held. That cost less the 1s level's depth is set against its mean over eight O, or two atoms of that metal, drawn at random from the perfect cell, and the difference is added to the initial-state shift. A defect's cell is aligned with the perfect one on the levels of the half of the atoms that lie furthest from the defect. The atoms described are any hydroxyl's O, the nearest metal to any H on metal and, where electrons are trapped, the nearby metal or pair of metals whose spheres gain most s electrons in r²SCAN. Beside an H, those must also match the metals that hold the electrons in our DFT code. If that leaves no O or no metal, the most changed one is added, which is that within 4 Å whose 1s level the defect moves most, up or down. In, Ga and Zn count as bonded to O within 2.65, 2.35 and 2.5 Å, and to H within 2.45, 2.2 and 2.25, and H to O within 1.3.", "film's_making": "The film is modelled by 8 cubic, periodic and stoichiometric cells of 168 atoms, with no surface and no hydrogen of their own. A learned potential cooled each from a melt, at 30 K/ps from 1,900 to 700 K, at no pressure. Most compositions were cooled more slowly, but those like this one then tend to crystallise. r²SCAN relaxed the cells to zero pressure, though a cube keeps a shear stress of about 1 GPa, and aged them: it put a vacancy (neutral, and +2) or a proton at each O, or a hydride beside each metal atom, relaxed, undid that and relaxed again, and kept any form that was over 0.04 eV lower with no O–O or metal–metal bond. A wider search can still find lower ones. A sputtered or ALD film isn't made so, and its structure may differ.", "known_errors": "An initial-state shift can have the wrong sign beside a defect: in our first 450 or so defects, r²SCAN's hole added 0.4 to 1.0 eV at a hydroxyl, and took 0.3 to 1.0 eV from a metal with trapped electrons, 0.2 ± 0.1 from a hydride's metal and 0.1 ± 0.2 from an O beside a vacancy. Beside a charged defect that was alone, with no free carriers, the shifts would be roughly 0.2 eV higher for each positive charge and lower for each negative one, which can be 100% of them, and that isn't added. The few drawn atoms leave the zero of the shifts with a hole unsure by about 0.04 eV, or 8% of a shift of 0.5 eV. In five defects' cells, a cutoff of 600 eV or four k-points moved r²SCAN's shifts by at most 0.01 eV, or 2% of their mean size. Between gases, such shifts were within about 5% of those of PySCF with all electrons, though each metal had only two or three gases. No larger cell was tried, and no second code has repeated a film.", "lab_check": "Against hydroxyls' measured O 1s shifts in eight crystalline hydroxides and oxyhydroxides, r²SCAN's were 14% (0.16 eV) off on average, mostly too small, which passes our bar of 25%. LAK's and HSE06's were 12% off. In amorphous InGaZnO₄, ZnGa₂O₄ and ZnAl₂O₄, seven separations of O 1s from a metal's line, less the same in that metal's own oxide, were 92% (0.23 eV) off in r²SCAN, which misses that bar, though the sources themselves scatter by 0.1 to 0.3 eV. The shifts of metal–metal bonds in GaSe and InSe had the right sign and were 33% too small, but are too few for a test. No shift at a vacancy or a hydride was checked.", "series": "XPS shifts: oxygen vacancies in amorphous In–Zn oxide (In:Zn = 2:1)", "cell": {"name": "cell 5, site 156, from a later search", "atoms_with_no_defect": "In48 Zn24 O96", "side_Å": 12.98, "film's_density_g/cm³": 6.48}, "charge": "+2", "metals_about_the_vacant_site_in_the_perfect_film": "In3", "atoms_within_4_Å_of_the_defect_or_described_below,_by_their_numbers_in_this_cell,_xyz_in_Å": "the vacant site: 0.00 0.00 0.00; O 75: 1.45 -0.12 -1.22; In 46: 1.72 0.36 0.83; O 150: 0.57 -1.57 1.17; In 6: 0.48 -2.01 -0.84; O 138: -1.84 0.59 -1.17; In 0: -2.30 -0.03 0.91; O 122: -1.87 -2.06 -0.14; O 81: 0.71 1.36 2.40; In 36: -0.29 0.60 -2.88; O 86: -0.45 -1.56 -2.62; In 19: -1.40 2.80 -0.64; O 113: -1.64 -0.75 2.68; O 156: -2.12 2.08 1.28; Zn 60: -2.45 -1.42 -1.92; O 97: 3.04 1.93 0.38; In 8: -1.28 -2.81 1.91; O 110: 3.23 -1.12 1.42; O 164: -0.67 2.68 -2.56; Zn 59: 2.83 0.17 -2.72; O 93: -0.04 3.88 0.62", "atoms": [{"line": "O 1s of atom 75", "is": "the most changed O within 4 Å", "neighbours_(and_how_many_O_each_metal_has)": "Zn at 2.06 Å (4 O), In at 2.12 Å (5 O), In at 2.16 Å (5 O), In at 2.52 Å (6 O)", "from_the_defect_Å": 1.9, "in_the_perfect_film": "Zn at 1.97 Å (4 O), Zn at 2.00 Å (4 O), In at 2.16 Å (6 O), In at 2.41 Å (5 O)", "moved_from_there_Å": 1.23, "initial-state_shift_in_r²SCAN_eV": 0.2, "of_which_the_change_from_the_perfect_film_eV": 0.34, "shift_with_the_hole_eV": {"r²SCAN": 0.15, "LAK": 0.18, "HSE06": 0.16}}, {"line": "In 3d of atom 0", "is": "the most changed metal within 4 Å", "neighbours": "O at 2.03, 2.07, 2.15, 2.21 and 2.33 Å; nearest metal In at 3.10 Å", "from_the_defect_Å": 2.47, "in_the_perfect_film": "O at 2.08, 2.14, 2.16, 2.18, 2.32 and 2.42 Å; nearest metal Zn at 3.05 Å", "moved_from_there_Å": 0.29, "initial-state_shift_in_r²SCAN_eV": 0.25, "of_which_the_change_from_the_perfect_film_eV": 0.38, "shift_with_the_hole_eV": {"r²SCAN": 0.26, "LAK": 0.25, "HSE06": 0.25}}], "other_atoms_within_4_Å": {"columns": "the atom (and its neighbours), its distance from the defect in Å, its initial-state shift in r²SCAN, and the change in that from the perfect film, in eV", "rows": ["In 46 (5 O) 1.95 0.38 0.27", "O 150 (In4) 2.04 0.16 -0.25", "In 6 (5 O, was 6 O) 2.23 0.20 0.29", "O 138 (In4Zn) 2.26 0.40 0.33", "O 122 (In3Zn2) 2.79 0.23 0.01", "O 81 (In4) 2.84 0.27 0.13", "In 36 (6 O, was 5 O) 2.95 -0.07 -0.10", "O 86 (In3Zn) 3.09 0.46 0.18", "In 19 (5 O) 3.20 0.34 -0.16", "O 113 (In3Zn) 3.23 -0.15 0.14", "O 156 (In3Zn) 3.24 0.04 0.04", "Zn 60 (5 O) 3.43 0.22 0.12", "O 97 (In3) 3.62 -0.02 -0.25", "In 8 (6 O) 3.64 -0.33 -0.12", "O 110 (In2Zn2) 3.70 0.64 0.01", "O 164 (In3) 3.77 -0.02 -0.15", "Zn 59 (4 O) 3.93 -0.04 0.09", "O 93 (In4) 3.93 0.44 -0.08"]}, "initial-state_shifts_in_r²SCAN_of_the_cell's_95_O": {"mean_change_from_the_perfect_film_of_the_12_within_4_Å_eV": 0.04, "greatest_eV": {"here": 0.68, "at_the_same_sites_in_the_perfect_film": 0.73}, "number_over_+0.8_eV": {"here": 0, "at_the_same_sites_in_the_perfect_film": 0}}, "rough_addition_to_the_shifts_beside_the_defect_if_it_were_alone,_with_no_background_or_free_carriers,_as_a_point_charge_in_the_film's_calculated_static_permittivity_eV": 0.36, "mean_seconds_for_one_hole_on_16_vCPUs,_with_the_last_two_starting_from_r²SCAN's_orbitals": {"the start in PBEsol": 278, "r²SCAN": 492, "LAK": 607, "HSE06": 2254}, "run_times": ["r²SCAN ground state, with core levels and field gradients, in VASP, 2 runs (167 to 168 atoms): 758 to 785 s each on 16 vCPUs (AMD EPYC, Intel Xeon).", "single points with a core hole in r²SCAN, then LAK, then HSE06, in VASP, 2 runs (167 atoms): 3,411 to 3,852 s each on 16 vCPUs (AMD EPYC).", "LAK ground state, with core levels and field gradients, in VASP (167 atoms): 845 s on 16 vCPUs (Intel Xeon).", "HSE06 ground state, with core levels and field gradients, in VASP (167 atoms): 2,767 s on 16 vCPUs (AMD EPYC)."]}